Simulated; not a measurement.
{"fragment": "AlH(CH3)2", "formula": "AlC2H7", "covered_by": "(Cp)*, 4 in the cell, or 2.4 a nm²", "abbreviations": {"Cp": "cyclopentadienyl, C5H5"}, "face": "NiAl(110)", "about": "Part of a network of reactions for the thermal atomic layer deposition of NiAl on itself. The slab was cut from the crystal at rev-vdW-DF2's lattice (a = 2.881 Å), and is 6.2 Å thick, with its lowest 50% of atoms held and Al and Ni outermost. In rev-vdW-DF2 it had the lowest surface energy of 8 endings of 5 low-index faces that aren't polar, each in its smallest cell, at chemical potentials midway between those of the film's equilibria with its two neighbouring solids. In rev-vdW-DF2's tests of this slab with Cl, CO and an adatom, a finer k-mesh than the energies' moved an energy of adsorption by up to 0.02 eV (1.2%), a wider cell (where the site was the same) by 0.01 eV (1.1%), and more held layers by 0.04 eV (2.9%), where the percentages are of those energies' mean size.", "method": "Plane-wave PAW DFT in our DFT code. rev-vdW-DF2 made the structures and vibrations, from starts that learned potentials proposed, and r²SCAN+rVV10, optB88-vdW and RPBE are single points on those structures. optB88-vdW is close kin to rev-vdW-DF2, so their agreement shows little. RPBE has no dispersion, so it binds large fragments too weakly, to the slab and to each other. A star marks what is adsorbed. Energies are electronic, with no zero-point energy unless they say so. PET-MAD ran with D3 dispersion. The slab is Al56Ni56, with its lowest 56 atoms held, in a cell of 1.64 nm² by 25 Å, with a dipole correction. Its k-mesh is 2×2 shifted for structures and 3×3 for energies, which are extrapolated from a Gaussian smearing of 0.2 eV. Each energy had a search for lower electronic states. rev-vdW-DF2's also tested for a magnet, and the other methods have spin only where it found one. In a bond or a structure the slab's atoms are marked (s) and the layer's (l), and z is from the slab's highest atom under the layer alone. Atoms count as bonded within 1.22 times the sum of their covalent radii plus 0.1 Å, and hollows of different stacking aren't told apart. Wavenumbers are with the slab held still, so by the reduced mass the stretch of a bond to one of its atoms is too low, by up to about half where that atom is much the lighter. The layer is held still too, so the stretch of a heavy atom's bond to one of its light atoms can be several times too low. The layer's copies are spectators, and whatever the equation names is added to them. Every structure has that same count, which stay whole on the slab but are arranged anew, and its energy is taken against the layer alone, as its own search arranged it, which needn't be the lowest way. What is added can squeeze the spectators into the rest of a small cell, which can cost more than on a wide face at this coverage. Only a metal atom that is added, bare or in a complex, may bond to spectators, and not if one of its ligands is their like. Any other bond to one counts as another species, and so as another step. Whether such a layer would form, or last at a process's temperature, isn't tested here.", "the_layer_alone_in_rev-vdW-DF2": {"copies_by_their_bonds": {"C to 1 Al; C to 1 Al and 1 Ni; C to 1 Ni (×3)": 2, "C to 1 Al; C to 1 Ni": 2}}, "known_errors": ["Against 9 binding energies of H, O and small molecules on Ru, Rh and Ir, derived from measurements, the mean absolute error was 0.33 eV (29% of the mean size) in rev-vdW-DF2, 0.49 (43%) in r²SCAN+rVV10, 0.33 (29%) in optB88-vdW and 0.29 (25%) in RPBE. In rev-vdW-DF2, all of them were too strong. RPBE's error is mostly that of NH₃ and two alkanes, which it binds too weakly or not at all. In rev-vdW-DF2, 7 differences between them of over 0.2 eV (0.61 on average) were 25% off, and 100% had the right sign. So rev-vdW-DF2 missed our pass mark (0.2 eV and 25%, with differences under 50% off and 85% right in sign). Trends between faces are barely tested. No measured case had a halogen, a precursor or a large ligand, or was on Mo or a compound.", "In all 26 whole reactions that were checked against tabulated enthalpies (of metal halides, carbonyls and RuO₄), all four methods put the way from the gaseous precursor to the film too far uphill, by a mean 1.6 to 1.9 eV a molecule (47% to 57% of the mean size). Their spread doesn't show this error, and how it's shared among the steps is unknown.", "That check is of clean faces. Among spectators only two values were checked, water's binding among O on Ru and CO's barrier to burning among O on Rh (with 0.44 of a layer, against the measured 0.5), and the mean absolute error was 0.18 eV (20% of the mean size) in rev-vdW-DF2, 0.33 (37%) in r²SCAN+rVV10, 0.18 (21%) in optB88-vdW and 0.27 (30%) in RPBE. These are too few for a pass.", "A lower arrangement may exist. A fragment that is no step's reactant has seldom had such a start.", "Of 161 random states and tops on covered faces, a search twice as long from another seed found one lower by over 0.1 eV for 29 (18%), by 1.12 eV at most, and only a higher one for 25. It found one for 1 of the 2 that had none.", "In 14 random cases with no spin in the narrower cells, VASP's r²SCAN+rVV10 gave the saddles' heights over their two ends within 0.008 eV of this program's on average (1.0% of their mean size), and 0.04 eV at worst."], "search": "The learned potential PET-MAD relaxed 56 starts, and then 32 changes to the lowest. The starts brought the free molecule down onto the layer or into a hole in it, or took its poses from the clean face, so a lower form may lie behind a barrier. Some were set aside, as a spectator rose out of contact with the slab (3 starts); it broke up (2 starts). Another learned potential relaxed the lowest again. DFT relaxed 4 of the proposed structures.", "reaction": "AlH(CH3)2(g) → AlH(CH3)2*", "its_energy_eV": {"covered": {"rev-vdW-DF2": -1.74, "r²SCAN+rVV10": -2.05, "optB88-vdW": -1.74, "RPBE": -0.57, "range": "1.48 eV, 97% of their mean size (0.31 eV without RPBE)", "signs": "agree"}, "clean": {"rev-vdW-DF2": -1.78, "r²SCAN+rVV10": -2.09, "optB88-vdW": -1.72, "RPBE": -1.06}}, "rise_from_the_clean_face_eV": {"rev-vdW-DF2": 0.04, "r²SCAN+rVV10": 0.04, "optB88-vdW": -0.01, "RPBE": 0.49, "range": "0.50 eV, 345% of their mean size (0.05 eV without RPBE)", "signs": "too near zero to tell"}, "in_rev-vdW-DF2": {"bonded": "Al to 2 Al and 2 Ni; H to 1 Ni", "bonded_on_the_clean_face": "Al to 2 Al and 2 Ni; H to 1 Ni", "bonds_to_the_slab_Å": {"Al1–Ni(s)": [2.49, 2.58], "Al1–Al(s)": [2.93, 2.96], "H10–Ni(s)": [1.57]}, "own_bonds_Å": {"Al1–C2": 2.01, "Al1–C6": 2.0, "Al1–H10": 1.87}, "bader_charge_e": 0.1, "bader_charges_e": {"Al1": 2.09, "C2": -0.69, "C6": -0.68}, "work_function_eV": {"the_layer_alone": 3.81, "with_it": 4.01}, "wavenumbers_cm-1": "71 95 110 150 159 169 184 192 221 484 543 555 591 618 624 712 931 1155 1165 1385 1389 1395 1400 1566 2894 2901 2960 2967 2979 2993", "to_the_nearest_spectators_Å": ["H7–H(l) 2.16", "H4–H(l) 2.49", "Al1–H(l) 3.04"], "structure_Å": "Al1 0.00 0.00 1.91; C2 0.76 -1.45 3.08; H3 1.17 -1.00 4.00; H4 -0.08 -2.10 3.38; H5 1.53 -2.11 2.64; C6 -1.15 1.15 3.08; H7 -1.64 2.01 2.59; H8 -0.59 1.53 3.95; H9 -1.97 0.52 3.46; H10 1.39 1.16 1.42; Al(s) 1.34 -1.60 -0.15; Al(s) -1.11 1.75 -0.20; Ni(s) -0.97 -0.67 -0.28; Ni(s) 1.29 0.92 -0.12; H(l) -3.27 3.38 2.93; H(l) -2.24 -2.76 2.32; H(l) 2.96 -0.31 2.53"}, "notes": ["Some of the clean face's values are from a cell of another width."], "run_times": ["a search for a fragment's layers with the learned potential PET-MAD (212 atoms): 7,617 s on 16 vCPUs (AMD EPYC).", "anneals by molecular dynamics, and relaxations with a learned potential, and not DFT (152 atoms): 133 s on one shared H100.", "relaxations with a learned potential, and not DFT, 2 runs (152 to 162 atoms): 2 s each on one shared H100.", "rev-vdW-DF2 relaxation of a slab in our DFT code, 9 runs (152 to 162 atoms): 329 to 1,772 s each on 16 vCPUs (AMD EPYC, Intel Xeon).", "rev-vdW-DF2 single point on a slab in our DFT code, with a search for lower electronic states, 5 runs (152 to 162 atoms): 64 to 1,652 s each on 16 vCPUs (AMD EPYC, Intel Xeon).", "a search for a fragment's poses with the learned potential PET-MAD (122 atoms): 1,419 s on 16 vCPUs (AMD EPYC).", "a search for a fragment's poses among spectators with the learned potential PET-MAD (162 atoms): 1,454 s on 16 vCPUs (Intel Xeon).", "r²SCAN+rVV10 single point on a slab in our DFT code, with a search for lower electronic states, 4 runs (152 to 162 atoms): 230 to 1,173 s each on 16 vCPUs (AMD EPYC, Intel Xeon).", "optB88-vdW single point on a slab in our DFT code, with a search for lower electronic states, 4 runs (152 to 162 atoms): 69 to 294 s each on 16 vCPUs (AMD EPYC, Intel Xeon).", "RPBE single point on a slab in our DFT code, with a search for lower electronic states, 4 runs (152 to 162 atoms): 64 to 121 s each on 16 vCPUs (AMD EPYC, Intel Xeon).", "rev-vdW-DF2 force constants of an adsorbate by finite differences in our DFT code, 2 runs (162 atoms): 1,206 to 1,613 s each on 16 vCPUs (AMD EPYC, Intel Xeon).", "rev-vdW-DF2 relaxation with a molecule's height held in our DFT code, with the learned potential PET-MAD choosing the steps, 2 runs (162 atoms): 504 to 718 s each on 16 vCPUs (Intel Xeon).", "a run of our DFT code that needed more memory (162 atoms): 482 s on 16 vCPUs (AMD EPYC).", "rev-vdW-DF2 single point on a slab in our DFT code, with a search for lower electronic states (162 atoms): 253 s on 32 vCPUs (AMD EPYC)."]}